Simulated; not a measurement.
{"formula": "Fe2Rh3Ir3", "space_group": "Pmmm", "property": "plasma frequency and Fermi velocity", "method": {"name": "r²SCAN", "program": "The DFT code and BoltzTraP2 26.3.1", "known_error": "In our tests on 28 metals, its plasma frequencies missed the measured ones by 13% in the median and were mostly too high, most of all in the magnets Fe and FeSn, at 1.7 and 2.6 times the measured."}, "notes": ["BoltzTraP2 interpolated the bands from 7531 irreducible k-points. The sums over the Fermi surface are at 300 K, without spin–orbit coupling. The plasma frequency is Drude's, unscreened. All electrons are taken to have one mean free path λ, which isn't calculated. Correlations that make electrons heavier are left out.", "These are the figures of the magnetic order that is given, and can change much with that order.", "The remaining notes are on the crystal's structure and ground state.", "r²SCAN puts the magnetic metals Cr, Fe and Co too low in energy beside many of their compounds, so one that has been made can seem unstable, most of all where that element is among its competing phases.", "r²SCAN can give a metal moments that are too large, or that the real one lacks, and can choose the wrong order."], "values": {"plasma_frequency_eV": 3.96, "rms_fermi_velocity_1e5_m_per_s": 3.07, "resistivity_times_mean_free_path_1e-16_ohm_m2": 11.1, "lowest_plasma_frequency_eV": 3.56, "highest_plasma_frequency_eV": 4.29, "resistivity_times_mean_free_path_along_best_axis_1e-16_ohm_m2": 9.42, "resistivity_times_mean_free_path_along_worst_axis_1e-16_ohm_m2": 13.2}, "structure": {"cell": {"a": 3.782, "b": 3.797, "c": 7.576}, "sites": [["Fe", "2q", 0, 0, 0.2496], ["Rh", "1e", 0, 0.5, 0], ["Rh", "2t", 0.5, 0.5, 0.2493], ["Ir", "1b", 0.5, 0, 0], ["Ir", "1d", 0.5, 0, 0.5], ["Ir", "1g", 0, 0.5, 0.5]], "relaxed_in": "r²SCAN", "starting_structure": "a calculated one from the Alexandria database"}, "ground_state": {"method": "r²SCAN", "program": "dft", "energy_above_hull_meV_per_atom": 31, "magnetic_order": "antiferromagnetic"}, "notes_on_the_results": {"notes": ["The plasma frequency is 4.29 eV along b, 3.99 along a and 3.56 along c, with a root mean square of 3.96. On their own k-mesh, these sums have 0.87 states per eV and atom at the Fermi level.", "The resistivity times λ is 9.42 × 10⁻¹⁶ Ω m² along b, 11.3 along a and 13.2 along c, with a harmonic mean of 11.1."]}, "run_times": {"this_property": ["r²SCAN single point with band energies, 43 runs (16 atoms, 400 k-points, spin-polarised): from 36 s (bands at 152 k-points) to 5.5 min (bands at 342 k-points) on 16 vCPUs, summing to 55 min.", "BoltzTraP2, band interpolation and Boltzmann transport, 5 runs (16 atoms): from 5 s (28 bands, 70 irreducible k-points) to 54 s (30 bands, 2,876 irreducible k-points) on 4 vCPUs (AMD EPYC), summing to 91 s.", "BoltzTraP2, band interpolation and Boltzmann transport (16 atoms, 30 bands, 7,531 irreducible k-points): 5.3 min on 32 vCPUs (AMD EPYC).", "Together these used 18 vCPU-hours."]}}